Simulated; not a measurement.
{"subject": "A step of wet etching: the Ga–O bond of Ga(OH)₂(H₂O)–OGa(OH)₂(H₂O), attacked in water by NH₂OH, by its O, with 3 further water molecules", "context": "The cluster is a free molecule that stands for one site of Ga₂O₃, with no lattice to hold it. A metal starts with at most four neighbours here, fewer than it has in many solids, and so may react far more easily than its film. Its levels include its uptake of water, which is taken to be fast, so they aren't like for like with a nonmetal's. It can take up only the case's own few waters, which it shares with any second metal, so it may still have too few. The etchant is met in hydroxylamine strippers. Clusters and etchants are crossed systematically, so this needn't be a workable etch, and one step's rate isn't a film's etch rate.", "cluster_smiles": "[OH][Ga]([OH])(<-[OH2])[O:2][Ga:1]([OH])([OH])<-[OH2]", "etchant_smiles": "[OH:3]N", "numbered_atoms": "1 is the centre, 2 leaves it, and 3 or an atom like it attacks. Protons on N, O, S and halogens are free to move, so the names are of the starting forms.", "total_charge": 0, "method": {"search": "A learned potential (OrbMol-v2), with a correction for the solvent that we fitted to DFT, searched at random for the complexes, intermediates and saddles, with protons passing directly or by way of the other molecules. It kept only paths on which the named etchant breaks the named bond, though a water may bind the centre too, and which leave the cluster's other bonds whole. So an attack by another of the molecules, on another bond or on a capping group may be faster. It also left out structures with a further bridge to a metal, which can be much lower. Most of that search ran on a quicker network that we taught to copy the potential, which then refined the lowest. A second search tried more of the waters on each metal, and other ways of sharing them and their protons, at the minima and saddles of the likelier paths, and a third did so again at those that then seemed to decide the barrier. DFT converged those that seemed clearly lower, and ωB97M-V chose among them. B3LYP-D4 binds each of a metal's ligands about 10 kJ/mol more weakly than ωB97M-V. That, and its liking for H₃O⁺, were then allowed for in choosing those forms, the paths and the side wells. All structures are closed shells, so no path by way of radicals, or of the solid's own electrons and holes, was searched.", "structures_and_vibrations": "B3LYP-D4 in PySCF, in a C-PCM continuum of water with SMD's radii (but at least 2 Å for metals), then converged the lowest candidates, followed each saddle downhill to both its ends by relaxations in short steps, and gave the vibrations, by differences of its forces. Its basis is def2-SVP on H to F, and def2-TZVP on heavier atoms without the main groups' f functions, with diffuse functions on N, chalcogens and halogens. Every structure, vibration and energy here is from DFT or beyond. ", "energies": "Final energies are single points by PySCF, in the def2-TZVPD basis with density fitting, in SMD's continuum of water at 25 °C, with SMD18's radii for Br and I and at least 2 Å for each metal. Elements past Kr have def2's scalar-relativistic core potentials, and there is no other relativity, no spin–orbit coupling and no counterpoise correction. The second continuum is C-PCM, with 1.2 times the van der Waals radii (1.32 Å for H, and at least 2.4 Å for metals) and no surface tensions. The values in a vacuum are on the same structures. There most ions with two or more negative charges don't bind their last electrons, which only the basis holds in. CCSD(T) is a composite estimate of its basis limit in a vacuum, with ωB97M-V's solvation energy added: Hartree–Fock in quadruple zeta, MP2's correlation extrapolated from triple and quadruple zeta (both by PySCF), and Psi4's DLPNO-CCSD(T) less its local MP2 in triple zeta, with its normal cut-offs, but for a tight one on pairs and looser ones on triples. The bases are jun-cc-pV(n+d)Z for H, B to F and Al to Cl, cc-pwCVnZ for the d block, and aug-cc-pwCVnZ less its highest diffuse shell for the heavier p block, with core potentials from Cu on. The d block's outer cores and the heavier p block's d shells are correlated, and other cores are frozen. On 14 small reactions of ours, the local approximation was 0.014 eV (0.6% of their mean size) from canonical CCSD(T) on average, and at most 0.04 eV (3%), and bound every complex a little too weakly.", "charges_and_bond_orders": "Charges, Wiberg's bond orders (both in intrinsic atomic orbitals) and frontier levels are ωB97M-V's in SMD. Atoms are numbered by their lines in that point's own structure, and angles are in degrees.", "free_energies": "A free energy adds to each method's energy the zero-point and thermal terms of a rigid rotor and harmonic oscillator, with Grimme's free-rotor entropy for soft modes, at 1 mol/L. Each state is the lowest arrangement that was found for it, with no symmetry number or entropy of conformers, so values are for one bond. Changes of conformer and of hydrogen bonds, the moves of protons away from an intermediate's centre or within the reactants' and products' complexes, and a metal's uptake of water are all taken to be fast.", "barriers_and_rates": "The barrier is the largest rise in free energy along the path, from the separate reactants, their complex, or any intermediate that is reached before that rise's top. B3LYP-D4, with estimated thermal terms, judges which minima off the path are so reached. But where such a minimum seemed deep enough to raise the barrier, and its way in lay within about 30 kJ/mol of that top, ωB97M-V at 25 °C settles it for all methods. Every method's barrier is along the path that is lowest by ωB97M-V, which needn't be its own lowest. Rates are Eyring's, with no tunnelling or recrossing. The continuum is that of pure water at 25 °C at every temperature, which is a rough stand-in for a hot or concentrated bath, and its own entropy is counted in the energy. Bringing molecules together costs a gas's entropy here, so a barrier from the separate reactants probably grows too fast with temperature, by roughly 15 kJ/mol in 100 K, and these rates give no reliable activation energy."}, "known_errors": "These calculations missed their check against measurements, in every method. On 31 measured rates of molecules in water, ωB97M-V's barriers are 13 kJ/mol (17%) off on average, which is over a hundredfold in rate. It orders 49 of 53 clearly different pairs of molecules' rates rightly, but its differences are about as far off as the measured ones are large. Against 19 etch rates of Si, Ge and their compounds, each taken as one site's barrier, it's 27 kJ/mol (30%) off, and orders only 16 of 21 clear pairs rightly, so it doesn't predict selectivities. Its 22 activation energies are 30 kJ/mol (51%) too low on average. No molecule tested an oxidation, fluoride's attack on Si, or any bond of Si or Ge but Si–O, and nothing tested HfO₂, ZrO₂, a low-k film or any III–V compound but AlN. For metals, ωB97M-V's barriers are 15 kJ/mol (29%) too low on average for eight exchanges on dissolved Al and Ga. Against nine etch rates of metals' oxides they are 44 (54%) too low, and order only 8 of 14 clear pairs rightly. In our own tests, three new searches in place of the one, with an earlier and less thorough way of following them up, moved 102 barriers by 4 kJ/mol (6%) on average, 13 of them by over 10, and by at most 26. Converging and vibrating the structures again in a triple-zeta basis on every atom moved 21 smaller cases' barriers by 1.2 kJ/mol (1.4%) on average, and by at most 4. The forces leave out the grid's response. Adding it, on a finer grid, moved 34 structures' free energies by 0.3 kJ/mol on average (0.4% of a typical barrier), and by at most 3.", "separate_reactants": {"about": "The zero of every level is the cluster alone at 1 mol/L, and the etchant together with its waters at 1 mol/L, each in the continuum. The cluster's form has OH(Ga) and OH(Ga)(Ga) in place of the named form's O(Ga)(Ga) and OH₂(Ga), since none was found that is clearly lower by ωB97M-V. Its metal has taken up no more water there, so the other levels include any that it then binds.", "cluster": {"centre": "Ga6", "centre's_charge": 1.41, "centre's_neighbours": [{"atoms": "Ga6–O5", "group": "OH(Ga), which leaves", "length_ang": 1.939, "bond_order": 0.45, "charge": -0.82, "hydrogen_bonds_accepted": 0}, {"atoms": "Ga6–O7", "group": "OH", "length_ang": 1.832, "bond_order": 0.71, "charge": -0.93, "hydrogen_bonds_accepted": 0, "angle_from_the_leaving_atom": 109}, {"atoms": "Ga6–O8", "group": "OH", "length_ang": 1.834, "bond_order": 0.71, "charge": -0.94, "hydrogen_bonds_accepted": 0, "angle_from_the_leaving_atom": 111}, {"atoms": "Ga6–O9", "group": "OH", "length_ang": 1.877, "bond_order": 0.58, "charge": -0.85, "hydrogen_bonds_accepted": 1, "angle_from_the_leaving_atom": 97}], "highest_filled_eV": -10.924, "lowest_empty_eV": 0.273}, "etchant_with_its_waters": {"molecules": "H₃NO + 3 H₂O", "highest_filled_eV": -10.059}}, "mechanism": "binding first: the metal takes a new group, beside its waters or in place of one, and the bond breaks afterwards", "lowest_path_found": [{"point": "the reactants' complex", "molecules": "Ga₂H₇O₇⁻ + H₄NO⁺ + 3 H₂O", "free_energy_at_25_C_kJ_per_mol": {"ωB97M-V": -11.4, "PBE0-D3(BJ)": -20.6, "r²SCAN-D4": -25.2, "LC-ωPBE-D3(BJ)": -12.5, "ωB97M-V in C-PCM": -28.9}, "energy_without_thermal_terms_by_ωB97M-V_kJ_per_mol": -91.2, "centre": "Ga6", "centre's_charge": 1.38, "centre's_neighbours": [{"atoms": "Ga6–O5", "group": "OH(Ga), which leaves", "length_ang": 1.897, "bond_order": 0.51, "charge": -0.84, "hydrogen_bonds_accepted": 0}, {"atoms": "Ga6–O7", "group": "OH", "length_ang": 1.858, "bond_order": 0.64, "charge": -0.9, "hydrogen_bonds_accepted": 1, "angle_from_the_leaving_atom": 103}, {"atoms": "Ga6–O8", "group": "OH", "length_ang": 1.845, "bond_order": 0.68, "charge": -0.88, "hydrogen_bonds_accepted": 1, "angle_from_the_leaving_atom": 112}, {"atoms": "Ga6–O9", "group": "OH", "length_ang": 1.864, "bond_order": 0.62, "charge": -0.89, "hydrogen_bonds_accepted": 1, "angle_from_the_leaving_atom": 102}]}, {"point": "saddle 1", "what": "Between the two ends of its descents, Ga6–O10 forms and H23 moves from O10 to O4.", "unstable_mode_per_cm": "526i", "that_mode_mostly_changes": ["O4–H23", "O10–H23"], "free_energy_at_25_C_kJ_per_mol": {"ωB97M-V": 10.1, "PBE0-D3(BJ)": 6.1, "r²SCAN-D4": -7.8, "LC-ωPBE-D3(BJ)": 11.6, "ωB97M-V in C-PCM": -0.6}, "energy_without_thermal_terms_by_ωB97M-V_kJ_per_mol": -63.0, "centre": "Ga6", "centre's_charge": 1.32, "centre's_neighbours": [{"atoms": "Ga6–O5", "group": "OH(Ga), which leaves", "length_ang": 1.943, "bond_order": 0.46, "charge": -0.83, "hydrogen_bonds_accepted": 0}, {"atoms": "Ga6–O7", "group": "OH", "length_ang": 1.865, "bond_order": 0.63, "charge": -0.88, "hydrogen_bonds_accepted": 1, "angle_from_the_leaving_atom": 114}, {"atoms": "Ga6–O8", "group": "OH", "length_ang": 1.867, "bond_order": 0.64, "charge": -0.92, "hydrogen_bonds_accepted": 1, "angle_from_the_leaving_atom": 113}, {"atoms": "Ga6–O9", "group": "OH", "length_ang": 1.914, "bond_order": 0.57, "charge": -0.91, "hydrogen_bonds_accepted": 1, "angle_from_the_leaving_atom": 96}, {"atoms": "Ga6–O10", "group": "OH(N)", "length_ang": 2.33, "bond_order": 0.23, "charge": -0.52, "hydrogen_bonds_accepted": 0, "angle_from_the_leaving_atom": 83}], "other_changing_bonds": [{"atoms": "O4–H23", "length_ang": 1.215, "bond_order": 0.41}, {"atoms": "O10–H23", "length_ang": 1.2, "bond_order": 0.42}]}, {"point": "intermediate 1", "what": "an intermediate with the bond whole, and a new group other than water on the metal", "molecules": "Ga₂H₉NO₇ + 4 H₂O", "free_energy_at_25_C_kJ_per_mol": {"ωB97M-V": -15.3, "PBE0-D3(BJ)": -19.1, "r²SCAN-D4": -24.3, "LC-ωPBE-D3(BJ)": -14.0, "ωB97M-V in C-PCM": -23.7}, "energy_without_thermal_terms_by_ωB97M-V_kJ_per_mol": -98.6, "centre": "Ga6", "centre's_charge": 1.37, "centre's_neighbours": [{"atoms": "Ga6–O5", "group": "OH(Ga), which leaves", "length_ang": 1.889, "bond_order": 0.51, "charge": -0.83, "hydrogen_bonds_accepted": 0}, {"atoms": "Ga6–O7", "group": "OH", "length_ang": 1.846, "bond_order": 0.67, "charge": -0.9, "hydrogen_bonds_accepted": 1, "angle_from_the_leaving_atom": 102}, {"atoms": "Ga6–O8", "group": "OH", "length_ang": 1.835, "bond_order": 0.69, "charge": -0.89, "hydrogen_bonds_accepted": 1, "angle_from_the_leaving_atom": 113}, {"atoms": "Ga6–O10", "group": "O(N)", "length_ang": 1.899, "bond_order": 0.56, "charge": -0.63, "hydrogen_bonds_accepted": 0, "angle_from_the_leaving_atom": 107}]}, {"point": "saddle 2", "what": "Between the two ends of its descents, Ga6–O5 breaks.", "unstable_mode_per_cm": "102i", "that_mode_mostly_changes": ["O5–Ga6"], "free_energy_at_25_C_kJ_per_mol": {"ωB97M-V": 14.6, "PBE0-D3(BJ)": 9.1, "r²SCAN-D4": 1.2, "LC-ωPBE-D3(BJ)": 15.3, "ωB97M-V in C-PCM": 3.3}, "energy_without_thermal_terms_by_ωB97M-V_kJ_per_mol": -67.1, "centre": "Ga6", "centre's_charge": 1.34, "centre's_neighbours": [{"atoms": "Ga6–O5", "group": "OH(Ga), which leaves", "length_ang": 2.754, "bond_order": 0.11, "charge": -0.86, "hydrogen_bonds_accepted": 1}, {"atoms": "Ga6–O7", "group": "OH", "length_ang": 1.854, "bond_order": 0.68, "charge": -0.95, "hydrogen_bonds_accepted": 0, "angle_from_the_leaving_atom": 178}, {"atoms": "Ga6–O8", "group": "OH", "length_ang": 1.853, "bond_order": 0.65, "charge": -0.89, "hydrogen_bonds_accepted": 1, "angle_from_the_leaving_atom": 70}, {"atoms": "Ga6–O9", "group": "OH₂", "length_ang": 1.923, "bond_order": 0.48, "charge": -0.72, "hydrogen_bonds_accepted": 0, "angle_from_the_leaving_atom": 83}, {"atoms": "Ga6–O10", "group": "O(N)", "length_ang": 1.895, "bond_order": 0.58, "charge": -0.62, "hydrogen_bonds_accepted": 0, "angle_from_the_leaving_atom": 79}]}, {"point": "the products' complex", "molecules": "GaH₇NO₄⁺ + GaH₄O₄⁻ + 3 H₂O", "free_energy_at_25_C_kJ_per_mol": {"ωB97M-V": 7.4, "PBE0-D3(BJ)": -4.3, "r²SCAN-D4": -7.7, "LC-ωPBE-D3(BJ)": 4.9, "ωB97M-V in C-PCM": 1.6}, "energy_without_thermal_terms_by_ωB97M-V_kJ_per_mol": -77.0, "centre": "Ga6", "centre's_charge": 1.37, "centre's_neighbours": [{"atoms": "Ga6–O5", "group": "OH(Ga), which leaves", "length_ang": 3.473, "bond_order": 0, "charge": -0.86, "hydrogen_bonds_accepted": 2}, {"atoms": "Ga6–O7", "group": "OH", "length_ang": 1.823, "bond_order": 0.74, "charge": -0.92, "hydrogen_bonds_accepted": 0}, {"atoms": "Ga6–O8", "group": "OH", "length_ang": 1.834, "bond_order": 0.69, "charge": -0.91, "hydrogen_bonds_accepted": 1}, {"atoms": "Ga6–O9", "group": "OH₂", "length_ang": 1.936, "bond_order": 0.46, "charge": -0.73, "hydrogen_bonds_accepted": 0}, {"atoms": "Ga6–O10", "group": "O(N)", "length_ang": 1.898, "bond_order": 0.56, "charge": -0.63, "hydrogen_bonds_accepted": 0}]}], "barrier": {"at_25_C_kJ_per_mol": {"ωB97M-V": 29.9, "PBE0-D3(BJ)": 29.7, "r²SCAN-D4": 26.4, "LC-ωPBE-D3(BJ)": 29.3, "ωB97M-V in C-PCM": 32.2}, "range_over_the_methods_kJ_per_mol": 5.8, "that_range_as_percent_of_ωB97M-V's_barrier": 19, "by_ωB97M-V_it_runs": "from intermediate 1 to saddle 2", "its_parts_by_ωB97M-V_kJ_per_mol": {"energy_in_a_vacuum": 30.8, "the_continuum": 0.7, "zero_point_energy": -3.3, "thermal_enthalpy": -2.0, "minus_T_times_entropy": 3.7}, "the_same_rise_by_the_structures'_B3LYP-D4_kJ_per_mol": 29.4}, "rates": [{"celsius": 25, "barrier_by_ωB97M-V_kJ_per_mol": 29.9, "log10_of_the_rate_per_second_with_1_mol_per_L_of_etchant": {"ωB97M-V": 7.6, "PBE0-D3(BJ)": 7.6, "r²SCAN-D4": 8.2, "LC-ωPBE-D3(BJ)": 7.7, "ωB97M-V in C-PCM": 7.2}}, {"celsius": 80, "barrier_by_ωB97M-V_kJ_per_mol": 30.7, "log10_of_the_rate_per_second_with_1_mol_per_L_of_etchant": {"ωB97M-V": 8.3, "PBE0-D3(BJ)": 8.4, "r²SCAN-D4": 8.9, "LC-ωPBE-D3(BJ)": 8.4, "ωB97M-V in C-PCM": 8.0}}], "ways_into_side_wells": [{"from": "intermediate 1", "to": "an intermediate with the bond whole, and a new group other than water on the metal", "point": "saddle 3", "what": "Between the two ends of its descents, H21 moves from O13 to O9 and H28 moves from O5 to O13.", "unstable_mode_per_cm": "770i", "that_mode_mostly_changes": ["O9–H21", "O13–H21"], "free_energy_at_25_C_kJ_per_mol": {"ωB97M-V": 23.1, "PBE0-D3(BJ)": 8.1, "r²SCAN-D4": -3.4, "LC-ωPBE-D3(BJ)": 18.5, "ωB97M-V in C-PCM": 15.1}, "energy_without_thermal_terms_by_ωB97M-V_kJ_per_mol": -52.6, "centre": "Ga6", "centre's_charge": 1.34, "centre's_neighbours": [{"atoms": "Ga6–O5", "group": "O(Ga), which leaves", "length_ang": 1.839, "bond_order": 0.64, "charge": -0.96, "hydrogen_bonds_accepted": 1}, {"atoms": "Ga6–O7", "group": "OH", "length_ang": 1.867, "bond_order": 0.63, "charge": -0.89, "hydrogen_bonds_accepted": 1, "angle_from_the_leaving_atom": 110}, {"atoms": "Ga6–O8", "group": "OH", "length_ang": 1.844, "bond_order": 0.69, "charge": -0.94, "hydrogen_bonds_accepted": 0, "angle_from_the_leaving_atom": 116}, {"atoms": "Ga6–O10", "group": "O(N)", "length_ang": 1.92, "bond_order": 0.53, "charge": -0.64, "hydrogen_bonds_accepted": 0, "angle_from_the_leaving_atom": 112}], "other_changing_bonds": [{"atoms": "O5–H28", "length_ang": 1.404, "bond_order": 0.25}, {"atoms": "O9–H21", "length_ang": 1.224, "bond_order": 0.41}, {"atoms": "O13–H21", "length_ang": 1.197, "bond_order": 0.43}, {"atoms": "O13–H28", "length_ang": 1.075, "bond_order": 0.58}]}, {"from": "the reactants' complex", "to": "an intermediate with the bond whole, and a new group other than water on the metal", "point": "saddle 4", "what": "Between the two ends of its descents, Ga6–O10 forms and H23 moves from O10 to O4.", "unstable_mode_per_cm": "487i", "that_mode_mostly_changes": ["O4–H23", "O10–H23"], "free_energy_at_25_C_kJ_per_mol": {"ωB97M-V": 21.7, "PBE0-D3(BJ)": 20.4, "r²SCAN-D4": 2.4, "LC-ωPBE-D3(BJ)": 24.6, "ωB97M-V in C-PCM": 13.0}, "energy_without_thermal_terms_by_ωB97M-V_kJ_per_mol": -50.5, "centre": "Ga6", "centre's_charge": 1.29, "centre's_neighbours": [{"atoms": "Ga6–O5", "group": "O(Ga), which leaves", "length_ang": 1.846, "bond_order": 0.65, "charge": -1.01, "hydrogen_bonds_accepted": 1}, {"atoms": "Ga6–O7", "group": "OH", "length_ang": 1.855, "bond_order": 0.67, "charge": -0.92, "hydrogen_bonds_accepted": 0, "angle_from_the_leaving_atom": 118}, {"atoms": "Ga6–O8", "group": "OH", "length_ang": 1.852, "bond_order": 0.66, "charge": -0.94, "hydrogen_bonds_accepted": 0, "angle_from_the_leaving_atom": 121}, {"atoms": "Ga6–O9", "group": "OH₂", "length_ang": 2.086, "bond_order": 0.34, "charge": -0.71, "hydrogen_bonds_accepted": 0, "angle_from_the_leaving_atom": 95}, {"atoms": "Ga6–O10", "group": "OH(N)", "length_ang": 2.315, "bond_order": 0.22, "charge": -0.51, "hydrogen_bonds_accepted": 0, "angle_from_the_leaving_atom": 89}], "other_changing_bonds": [{"atoms": "O4–H23", "length_ang": 1.246, "bond_order": 0.38}, {"atoms": "O10–H23", "length_ang": 1.177, "bond_order": 0.45}]}], "net_reaction": {"about": "That bond's reaction with the neutral reagent, between separate molecules in the continuum with no explicit water, each at 1 mol/L but for water, which is pure. The form of [OH][Ga]([OH])(<-[OH2])[O][Ga]([OH])([OH])<-[OH2] that is used has OH(Ga) and OH(Ga)(Ga) in place of the named form's O(Ga)(Ga) and OH₂(Ga), since none was found that is clearly lower by ωB97M-V. The form of N[O][Ga]([OH])([OH])<-[OH2] that is used has NH₃(O) and OH(Ga) in place of the named form's NH₂(O) and OH₂(Ga), since none was found that is clearly lower by ωB97M-V. Against eight measured equilibria, ωB97M-V's net reactions are 28 kJ/mol (109%) too favourable for the four in which HF replaces a borate's OH, and 6 (47%) off on average for the rest.", "smiles": "NO + [OH][Ga]([OH])(<-[OH2])[O][Ga]([OH])([OH])<-[OH2] >> N[O][Ga]([OH])([OH])<-[OH2] + [OH][Ga]([OH])([OH])<-[OH2]", "free_energy_at_25_C_kJ_per_mol": {"ωB97M-V": 15.6, "PBE0-D3(BJ)": 16.6, "r²SCAN-D4": 16.3, "LC-ωPBE-D3(BJ)": 14.8, "CCSD(T)": 13.1, "ωB97M-V in C-PCM": 20.2}, "energy_without_thermal_terms_by_ωB97M-V_kJ_per_mol": 18.4}, "starts_in_the_search": 10978, "series": ["M(OH)₂(H₂O)–OM(OH)₂(H₂O), in which what changes is the element M", "Ga(OH)₂(H₂O) bound to a metal through O, in which what changes is the group that leaves", "Ga(OH)₂(H₂O)–OGa(OH)₂(H₂O) with each etchant"], "structures_ang": {"the separate cluster": ["O 1.829 2.489 -0.461", "Ga 1.471 0.730 -0.141", "O 2.714 -0.422 0.533", "O 0.746 0.030 -1.801", "O -0.100 0.501 0.913", "Ga -1.628 -0.670 0.683", "O -3.132 0.210 1.251", "O -1.444 -2.190 1.691", "O -1.469 -0.899 -1.173", "H 2.620 2.787 0.013", "H 3.601 -0.238 0.189", "H -0.212 -0.399 -1.641", "H 0.670 0.684 -2.516", "H -3.333 0.975 0.692", "H -0.655 -2.691 1.438", "H -0.054 0.915 1.790", "H -1.624 -1.813 -1.457"], "the reactants' complex": ["O 1.895 -2.005 -0.604", "Ga 0.312 -1.310 -1.291", "O 0.734 -0.218 -2.733", "O -1.046 -2.537 -1.553", "O -0.271 -0.157 0.094", "Ga 0.441 1.569 0.425", "O 1.489 1.320 1.939", "O -0.883 2.825 0.695", "O 1.577 1.821 -1.032", "O 3.844 0.799 -0.362", "N 3.429 -0.124 0.612", "O -3.119 1.808 1.824", "O -2.356 -0.810 1.518", "O -3.523 -2.004 -0.664", "H 2.380 -2.539 -1.251", "H -0.047 -0.008 -3.267", "H -0.991 -2.967 -2.419", "H -2.908 -1.224 0.810", "H 1.788 2.155 2.330", "H -1.134 3.265 -0.131", "H -3.959 -2.851 -0.490", "H 1.281 1.251 -1.781", "H -1.060 -0.441 0.660", "H 4.271 -0.489 1.073", "H 2.884 -0.922 0.158", "H -2.302 2.220 1.434", "H -3.145 2.114 2.743", "H 2.809 0.363 1.317", "H -2.730 0.092 1.670", "H -2.632 -2.240 -1.042", "H 2.973 1.244 -0.681"], "saddle 1": ["O -2.486 -0.630 -2.084", "Ga -0.913 -1.081 -1.258", "O 0.261 -2.202 -2.141", "O -1.312 -1.766 0.459", "O 0.164 0.415 -0.806", "Ga 0.276 1.489 0.809", "O -1.323 1.605 1.762", "O 1.975 1.451 1.583", "O 0.378 3.184 -0.074", "O 0.269 -0.598 1.844", "N 1.557 -1.143 1.861", "O 2.080 -2.834 -0.271", "O -3.268 -0.218 1.469", "O 0.772 2.383 -2.571", "H -2.381 -0.564 -3.045", "H -0.183 -2.964 -2.543", "H -2.152 -1.347 0.793", "H -2.581 0.502 1.569", "H -1.709 2.488 1.655", "H 2.557 2.111 1.179", "H -0.463 3.663 -0.030", "H 0.678 2.851 -1.690", "H -0.485 -1.272 1.199", "H 2.200 -0.319 1.815", "H 1.709 -1.665 2.734", "H 2.959 -2.651 -0.637", "H 1.442 -2.645 -1.014", "H 1.735 -1.781 1.034", "H -3.872 0.102 0.782", "H 0.404 0.983 -1.583", "H 1.710 2.455 -2.803"], "intermediate 1": ["O -3.324 0.570 0.383", "Ga -1.605 1.061 -0.084", "O -1.428 0.919 -1.926", "O -0.938 2.675 0.532", "O -0.381 -0.175 0.698", "Ga 0.295 -1.839 0.114", "O 1.967 -1.860 0.896", "O -0.893 -3.216 0.356", "O 1.733 2.569 0.570", "O 0.405 -1.775 -1.781", "N 0.797 -0.565 -2.370", "O -3.456 -2.177 -0.134", "O 1.135 0.866 2.614", "O 2.844 0.311 -0.659", "H -3.504 0.730 1.322", "H -2.176 0.450 -2.327", "H 0.749 2.720 0.482", "H -1.376 3.434 0.119", "H 2.442 -2.686 0.718", "H 1.629 -0.155 -1.868", "H 1.541 1.540 2.018", "H 2.145 3.445 0.606", "H 1.047 -0.750 -3.349", "H -0.844 -3.585 1.251", "H -0.020 0.112 -2.327", "H -2.560 -2.531 0.066", "H -3.407 -1.218 0.081", "H 0.164 0.205 1.450", "H 1.842 0.227 2.793", "H 2.479 1.118 -0.232", "H 2.694 -0.417 -0.012"], "saddle 2": ["O 0.641 -3.469 -1.642", "Ga 0.465 -1.657 -1.332", "O 0.370 -0.751 -2.950", "O 1.867 -0.936 -0.296", "O -0.955 -1.193 -0.213", "Ga -0.918 1.176 1.191", "O -0.933 2.746 2.176", "O -2.254 1.228 -0.092", "O 0.875 1.286 0.506", "O -0.945 -0.089 2.602", "N -0.746 -1.452 2.363", "O 0.987 2.880 -1.550", "O 2.018 -1.858 2.252", "O -1.082 1.522 -2.576", "H 0.649 -3.970 -0.812", "H 0.073 -1.326 -3.671", "H 2.713 -0.876 -0.764", "H 2.525 -1.210 2.763", "H -1.833 3.026 2.399", "H -2.806 2.014 0.040", "H 1.317 0.417 0.194", "H 0.960 1.948 -0.257", "H -1.754 -0.903 -0.675", "H 0.266 -1.692 2.506", "H -1.340 -1.995 3.002", "H 0.728 3.791 -1.345", "H 0.202 2.474 -2.016", "H -0.978 -1.653 1.350", "H 2.044 -1.528 1.315", "H -0.606 0.670 -2.753", "H -1.547 1.380 -1.714"], "the products' complex": ["O 0.685 -3.479 -1.779", "Ga 0.245 -1.733 -1.355", "O 0.111 -0.748 -2.927", "O 1.549 -0.862 -0.310", "O -1.285 -1.619 -0.279", "Ga -0.944 1.479 1.253", "O -1.305 3.126 1.947", "O -2.094 1.018 -0.100", "O 0.884 1.436 0.619", "O -0.946 0.203 2.658", "N -0.789 -1.159 2.365", "O 1.129 3.004 -1.452", "O 1.927 -1.804 2.197", "O -0.964 1.712 -2.507", "H 0.648 -4.052 -0.999", "H -0.340 -1.244 -3.626", "H 2.386 -0.769 -0.790", "H 2.520 -1.192 2.657", "H -0.593 3.444 2.522", "H -1.972 0.055 -0.267", "H 1.162 0.520 0.250", "H 1.031 2.094 -0.137", "H -1.930 -2.314 -0.479", "H 0.218 -1.436 2.475", "H -1.366 -1.701 3.021", "H 0.886 3.926 -1.275", "H 0.345 2.606 -1.929", "H -1.072 -1.399 1.369", "H 1.892 -1.479 1.260", "H -0.577 0.824 -2.726", "H -1.441 1.544 -1.656"], "saddle 3": ["O -3.606 -0.121 -0.087", "Ga -1.914 0.562 0.231", "O -1.214 1.061 -1.446", "O -1.894 2.034 1.396", "O -0.710 -0.640 0.951", "Ga -0.094 -2.192 0.179", "O 1.742 -2.358 0.472", "O -0.979 -3.742 0.640", "O 0.646 2.589 1.595", "O -0.250 -2.150 -1.734", "N 0.215 -1.022 -2.423", "O 1.292 2.057 -0.925", "O 0.958 0.366 2.481", "O 2.657 -0.392 -1.083", "H -4.073 -0.314 0.739", "H -1.839 1.548 -2.002", "H -2.520 2.722 1.124", "H -0.364 2.538 1.521", "H 1.965 -2.246 1.408", "H 1.206 -0.806 -2.168", "H 0.866 1.500 2.108", "H 0.965 2.466 0.648", "H 0.161 -1.214 -3.431", "H -1.933 -3.591 0.716", "H -0.380 -0.175 -2.186", "H 0.385 1.761 -1.191", "H 1.832 1.235 -0.945", "H 0.227 -0.115 1.855", "H 0.640 0.311 3.396", "H 2.455 -1.127 -0.436", "H 3.558 -0.544 -1.403"], "saddle 4": ["O -2.279 0.319 -1.700", "Ga -0.929 -0.750 -0.992", "O -0.586 -2.270 -2.001", "O -1.438 -1.467 0.722", "O 0.524 0.267 -0.538", "Ga 0.273 1.605 0.708", "O 1.651 1.961 1.898", "O -1.429 2.195 1.137", "O 0.609 3.160 -0.642", "O -0.266 -0.023 2.262", "N 0.913 -0.584 2.762", "O 1.131 -3.859 -0.676", "O 2.146 -1.573 0.552", "O -1.379 2.772 -2.322", "H -2.793 -0.136 -2.383", "H -0.303 -2.057 -2.903", "H -2.391 -1.475 0.900", "H 1.616 -0.884 0.057", "H 2.459 2.245 1.449", "H -1.748 2.840 0.491", "H -0.099 3.058 -1.355", "H 1.462 3.075 -1.098", "H -0.848 -0.791 1.586", "H 1.540 0.211 2.983", "H 0.723 -1.141 3.606", "H 0.475 -3.322 -1.201", "H 0.591 -4.413 -0.093", "H 1.402 -1.161 2.013", "H 1.833 -2.433 0.185", "H -1.141 2.782 -3.261", "H -1.720 1.849 -2.144"]}, "run_times": ["search by a learned potential (OrbMol-v2) plus a model of solvation (31 atoms): 721 s on 32 vCPUs (AMD EPYC).", "convergence of saddles, with the descents to their ends, by B3LYP-D4 in C-PCM water, in PySCF, 5 runs (31 atoms): 762 to 1,093 s each on 16 vCPUs (AMD EPYC).", "relaxation of the lowest candidates by B3LYP-D4 in C-PCM water, in PySCF, 3 runs (31 atoms): 630 to 789 s each on 16 vCPUs (AMD EPYC).", "search by a learned potential (OrbMol-v2) plus a model of solvation, 11 runs (5 to 31 atoms): 11 to 1,593 s each on 16 vCPUs (AMD EPYC, Intel Xeon).", "vibrations by B3LYP-D4 in C-PCM water, in PySCF, 7 runs (31 atoms): 876 to 1,682 s each on 32 vCPUs (AMD EPYC, Intel Xeon).", "def2-TZVPD single points in PySCF, in four functionals in SMD water, and in ωB97M-V also in C-PCM and a vacuum, 8 runs (31 atoms): 920 to 1,307 s each on 8 vCPUs (AMD EPYC).", "relaxation of the lowest candidates by B3LYP-D4 in C-PCM water, in PySCF, 2 runs (17 atoms): 190 to 328 s each on 8 vCPUs (Intel Xeon).", "vibrations by B3LYP-D4 in C-PCM water, in PySCF, 2 runs (17 atoms): 333 to 353 s each on 16 vCPUs (AMD EPYC, Intel Xeon).", "def2-TZVPD single points in PySCF, in four functionals in SMD water, and in ωB97M-V also in C-PCM and a vacuum, 9 runs (5 to 17 atoms): 28 to 477 s each on 4 vCPUs (AMD EPYC, Intel Xeon).", "relaxation of the lowest candidates by B3LYP-D4 in C-PCM water, in PySCF, 7 runs (5 to 14 atoms): 19 to 162 s each on 4 vCPUs (AMD EPYC).", "vibrations by B3LYP-D4 in C-PCM water, in PySCF, 7 runs (5 to 14 atoms): 11 to 257 s each on 4 vCPUs (AMD EPYC, Intel Xeon).", "search by a learned potential (OrbMol-v2) plus a model of solvation, 2 runs (5 to 10 atoms): 72 to 220 s each on 4 vCPUs (AMD EPYC)."]}